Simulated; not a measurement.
{"formula": "SrRhPdBi2", "space_group": "P2_1/m", "property": "Bader charges", "method": {"name": "r²SCAN+rVV10, with Bader's analysis of the density", "program": "our DFT code", "known_error": "In our tests on over 100 crystals, our DFT code's and VASP's mean charges of an element differed by 0.01 e in the median, and by about 0.3 e at most, in perchlorates, where our DFT code's match a calculation with all the electrons."}, "notes": ["A Bader charge is not an oxidation state: in a salt it's usually smaller, and in an alloy it also counts how the atoms share the space.", "Our own script averages the atoms' charges, and gives any maximum of the density on a bond between two like atoms of a non-metal or metalloid to those atoms.", "Electrons between the atoms, as in an electride, count as an atom's unless the density has a maximum there.", "The values leave out spin–orbit coupling."], "structure": {"cell": {"a": 4.847, "b": 4.697, "c": 10.801, "beta": 92.15}, "sites": [["Sr", "2e", 0.2371, 0.25, 0.2377], ["Rh", "2e", 0.8091, 0.25, 1.0014], ["Pd", "2e", 0.26, 0.25, 0.6358], ["Bi", "2e", 0.2913, 0.25, 0.8866], ["Bi", "2e", 0.7503, 0.25, 0.5031]], "relaxed_in": "r²SCAN+rVV10", "starting_structure": "a calculated one, made by putting other elements into a structure from the Materials Project or the Crystallography Open Database and relaxing it with the learned potential PET-OMat"}, "values": {"mean_charges_e": {"Sr": 1.43, "Rh": -0.68, "Pd": -0.74, "Bi": -0.01}, "mean_basin_volumes_Å3": {"Sr": 20.2, "Rh": 22.6, "Pd": 24.4, "Bi": 27.9}}, "ground_state": {"method": "r²SCAN+rVV10", "program": "our DFT code", "energy_above_hull_meV_per_atom": 27, "magnetic_order": "none"}, "run_times": {"this_property": ["Our DFT code, r²SCAN+rVV10 single point with Bader charges (10 atoms, 360 k-points): 19 s on 16 vCPUs (AMD EPYC)."]}}